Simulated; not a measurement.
{"reaction": "SiH3Me + HF → SiH2MeF + H2", "what": "Exchange of H in methylsilane with HF, in the gas", "ligands": {"Me": "methyl"}, "about": "Each species is calculated as one uncharged molecule in vacuum, in its lowest form found, whatever its form in a real solid, liquid or vapour. Molecules are chosen to fill series, and some have never been made.", "series": ["Exchange of X in SiMeX3 with HF, in the gas", "Exchange of H in SiH3Z with HF, in the gas", "Exchange of H in SiH3Me with a co-reactant, in the gas"], "method": {"program": "The DFT code, in Gaussian basis sets, with all electrons and scalar relativity (X2C).", "structures": "Shapes, conformers and spins were searched with the learned potential OrbMol-v2. The lowest few of each spin were then relaxed in PBE0-D3(BJ), which also gave the harmonic vibrations. That used x2c-TZVPPall on C and H, and the energies' basis on other atoms.", "energies": "Single points on those structures, each with a search for lower electronic states, in x2c-TZVPPall (quadruple zeta from K on) with added diffuse functions, and with no counterpoise correction. Open shells are unrestricted, and so is a singlet where that lowers it. Each species has the spin that is lowest in ωB97M-V, which is the main method. ωB97M(2) is a double hybrid.", "CCSD(T)": "On restricted Hartree–Fock orbitals, in x2c-TZVPPall, plus MP2's change on going to x2c-QZVPPall with added diffuse functions. Hf to Hg instead have cc-pwCVTZ-PP and cc-pwCVQZ-PP, with core potentials. The valence is correlated, with any shells just under it, and the rest is frozen. It isn't extrapolated to a complete basis.", "thermal_terms": "An ideal gas at 1 bar, of rigid rotors with PBE0-D3(BJ)'s unscaled harmonic vibrations. The entropy of modes under about 100 cm⁻¹ is damped by Grimme's formula. Only one conformer counts, so entropies and free energies of floppy molecules are rough. All the methods share these terms, and the spin–orbit shift.", "charges_and_bond_orders": "Intrinsic charges and spin populations come from the DFT code's own form of intrinsic atomic orbitals, and bond orders are Wiberg–Mayer indices in similar orbitals.", "spin_orbit_coupling": "Only degenerate radicals' first-order lowering is counted, from their PBE0 orbitals, or for a free atom from the DFT code's built-in PBE atom."}, "check_against_measurements": "On 30 measured exchange enthalpies (nearly all the mean, per ligand, of replacing all of a centre's halides, methyls or hydrides with HF or water), ωB97M-V is off by a mean of 5 kJ/mol (11%), and passes the marks that were set beforehand. Its changes between like molecules are 19% off, and 58 of the 58 clear ones have the right sign. The other methods' mean errors are PBE0-D3(BJ) 15% on 32, r²SCAN-D4 10% on 32, ωB97M(2) 9.7%, CCSD(T) 7.6%. Cases that the two ωB97M functionals were probably fitted to don't count for those.", "check_of_the_search": "Of 139 random reactions that were searched again, with 2.5 times the effort and other random starts, 0 of 263 species and 2 of 32 saddles came out over 4 kJ/mol lower. The largest fall in a barrier was 41 kJ/mol (13%). The reaction enthalpies moved by a mean of 0.1 kJ/mol (0.04%). That leaves out 1 whose repeat hadn't ended.", "products_less_reactants": {"enthalpy_at_298_K_kJ_per_mol": {"ωB97M-V": -123.5, "PBE0-D3(BJ)": -113.2, "r²SCAN-D4": -128.2, "ωB97M(2)": -122.1, "CCSD(T)": -123.8}, "agreement": "The 5 values agree on its sign. They span 15 kJ/mol, or 12% of ωB97M-V's.", "its_parts_kJ_per_mol": {"ωB97M-V electronic energy": -114.4, "spin–orbit shift": 0.0, "PBE0-D3(BJ) zero-point energy": -10.4, "heating to 298 K": 1.3}, "PBE0-D3(BJ)_entropy_at_298_K_J_per_mol_K": -12, "ωB97M-V_Gibbs_energy_at_1_bar_kJ_per_mol": {"298 K": -120, "500 K": -118, "700 K": -116}, "D3(BJ)_dispersion's_part_of_PBE0's_value_kJ_per_mol": -0.4}, "barrier": {"path": "One step, in the reactant's spin, in which one molecule of the co-reactant binds to the centre, and passes a hydrogen to the leaving ligand's donor atom. No other mechanism was searched, and one may be faster. Any complex of the two reactants isn't calculated here. Where a Lewis acid meets a base such as NH3 or H2O, the barrier from their complex can be higher by 100 kJ/mol or more.", "search": "It's the lowest found in 16 tries with the learned potential OrbMol-v2, refined in PBE0-D3(BJ). It was followed downhill to both sides in PBE0-D3(BJ) too.", "check_against_measurements": "This kind of step is unchecked, as the check had no such case. A check on 9 measured activation energies (of β-hydride elimination from alkyls of B, Al and Ga, and of the decay of SiH4, Si2H6 and GeH4) missed its marks, as only 5 gave a saddle in PBE0. With ωB97M-V added for such saddles, 9 of the same cases give one, and ωB97M-V is off by a mean of 10 kJ/mol (6.3%), and most on Si2H6, whose saddle lies under its products. Its changes between like molecules are 83% off, and too few are clear for a verdict.", "from_the_separate_reactants_to_the_saddle_without_tunnelling": {"enthalpy_at_298_K_kJ_per_mol": {"ωB97M-V": 119.5, "PBE0-D3(BJ)": 114.6, "r²SCAN-D4": 103.4, "ωB97M(2)": 127.1, "CCSD(T)": 132.9}, "agreement": "The 5 values agree on its sign. They span 30 kJ/mol, or 25% of ωB97M-V's.", "its_parts_kJ_per_mol": {"ωB97M-V electronic energy": 125.0, "spin–orbit shift": 0.0, "PBE0-D3(BJ) zero-point energy": -0.2, "heating to 298 K": -5.3}, "PBE0-D3(BJ)_entropy_at_298_K_J_per_mol_K": -121, "ωB97M-V_Gibbs_energy_at_1_bar_kJ_per_mol": {"298 K": 156, "500 K": 181, "700 K": 206}, "D3(BJ)_dispersion's_part_of_PBE0's_value_kJ_per_mol": -3.8}, "saddle_in_PBE0-D3(BJ)": {"imaginary_wavenumber_cm⁻¹": 1091, "breaking": [{"bond": "F–H", "length_Å": 1.218, "order": 0.29}, {"bond": "Si–H", "length_Å": 1.708, "order": 0.41}], "forming": [{"bond": "H–H", "length_Å": 0.959, "order": 0.42}, {"bond": "Si–F", "length_Å": 1.973, "order": 0.26}], "moving_hydrogen's_intrinsic_charge_e": 0.3, "centre's_intrinsic_charge_e": 0.95, "atoms_Å": "Si 0.000 0.000 0.000; H 0.665 -1.180 -0.644; H -0.877 0.011 -1.466; H -0.650 -0.582 1.192; C 1.342 1.267 0.192; H 2.243 0.786 0.576; H 1.588 1.701 -0.780; H 1.040 2.073 0.858; F -1.403 1.386 0.025; H -1.318 0.717 -0.989"}}, "rates": {"method": "Transition-state theory for this one path, with no tunnelling or recrossing, for a free precursor molecule in 100 Pa of the co-reactant. It's capped where the step or its reverse would outrun the collisions of hard spheres 5 Å across. Where the two bind by over about 90 kJ/mol, most of the precursor can be held as their complex, and reacts more slowly than this. It's the forward rate alone, in the high-pressure limit, so a small molecule at a reactor's pressure can be far slower, and a surface far faster. The rates aren't checked against measurements, and an error of 10 kJ/mol changes one 8-fold at 300 °C. The methods share their entropies, whose error can be tenfold too, and isn't in the spread.", "200 °C": {"log10_of_the_rate_per_s": {"ωB97M-V": -9.6, "PBE0-D3(BJ)": -9.1, "r²SCAN-D4": -7.8, "ωB97M(2)": -10.4, "CCSD(T)": -11.1}, "spread_across_methods_in_powers_of_ten": 3.3, "in_ωB97M-V": {"set_by": "the saddle", "ΔH_kJ_per_mol": 118, "log10_of_the_prefactor_of_exp(−ΔH/RT)_per_s": 3.5}}, "300 °C": {"log10_of_the_rate_per_s": {"ωB97M-V": -7.3, "PBE0-D3(BJ)": -6.8, "r²SCAN-D4": -5.8, "ωB97M(2)": -7.9, "CCSD(T)": -8.5}, "spread_across_methods_in_powers_of_ten": 2.7, "in_ωB97M-V": {"set_by": "the saddle", "ΔH_kJ_per_mol": 118, "log10_of_the_prefactor_of_exp(−ΔH/RT)_per_s": 3.5}}, "400 °C": {"log10_of_the_rate_per_s": {"ωB97M-V": -5.6, "PBE0-D3(BJ)": -5.2, "r²SCAN-D4": -4.4, "ωB97M(2)": -6.2, "CCSD(T)": -6.6}, "spread_across_methods_in_powers_of_ten": 2.3, "in_ωB97M-V": {"set_by": "the saddle", "ΔH_kJ_per_mol": 118, "log10_of_the_prefactor_of_exp(−ΔH/RT)_per_s": 3.6}}}, "species": [{"species": "SiH3Me", "name": "methylsilane", "formula": "CH6Si", "spin": "singlet", "starts_relaxed": {"by the learned potential": 16, "by DFT, until clearly higher": 3}, "in_PBE0-D3(BJ)": {"bonds_to_the_centre": [{"ligand": "H", "count": 3, "distances_Å": {"Si–H": 1.487}, "bond_order": 0.96, "relaxed_force_constant_N_per_m": 280, "ligand's_intrinsic_charge_e": -0.13}, {"ligand": "Me", "count": 1, "distances_Å": {"Si–C": 1.87}, "bond_order": 0.95, "relaxed_force_constant_N_per_m": 289, "ligand's_intrinsic_charge_e": -0.27}], "angles_degrees": {"C–Si–H": [111], "H–Si–H": [108]}, "centre's_charge_e": {"intrinsic": 0.65, "Bader": 2.72}, "dipole_moment_D": 0.82, "highest_filled_level_eV": -9.23, "orbital_gap_eV": 9.03, "zero_point_energy_kJ_per_mol": 159.6, "entropy_at_298_K_J_per_mol_K": 255, "strongest_harmonic_infrared_bands_[cm⁻¹,km/mol]": [[515, 17], [880, 124], [934, 200], [951, 71], [2213, 326]], "atoms_Å": "Si 0.000 0.000 0.000; H 0.834 -1.147 -0.449; H -0.952 0.337 -1.092; H -0.787 -0.435 1.185; C 1.072 1.473 0.422; H 1.771 1.227 1.223; H 1.650 1.793 -0.446; H 0.460 2.315 0.752"}}, {"species": "HF", "name": "hydrogen fluoride", "formula": "HF", "smiles": "F", "spin": "singlet"}, {"species": "SiH2MeF", "name": "fluoro(methyl)silane", "formula": "CH5FSi", "spin": "singlet", "starts_relaxed": {"by the learned potential": 16, "by DFT, until clearly higher": 3}, "in_PBE0-D3(BJ)": {"bonds_to_the_centre": [{"ligand": "H", "count": 2, "distances_Å": {"Si–H": 1.484}, "bond_order": 0.92, "relaxed_force_constant_N_per_m": 284, "ligand's_intrinsic_charge_e": -0.16}, {"ligand": "Me", "count": 1, "distances_Å": {"Si–C": 1.852}, "bond_order": 0.91, "relaxed_force_constant_N_per_m": 305, "ligand's_intrinsic_charge_e": -0.29}, {"ligand": "F", "count": 1, "distances_Å": {"Si–F": 1.605}, "bond_order": 0.65, "relaxed_force_constant_N_per_m": 502, "ligand's_intrinsic_charge_e": -0.57}], "angles_degrees": {"C–Si–F": [109], "C–Si–H": [112], "F–Si–H": [107], "H–Si–H": [110]}, "centre's_charge_e": {"intrinsic": 1.17, "Bader": 2.92}, "dipole_moment_D": 1.77, "highest_filled_level_eV": -9.25, "orbital_gap_eV": 9.09, "zero_point_energy_kJ_per_mol": 147.7, "entropy_at_298_K_J_per_mol_K": 286, "strongest_harmonic_infrared_bands_[cm⁻¹,km/mol]": [[765, 52], [880, 47], [948, 234], [970, 113], [2229, 248]], "atoms_Å": "Si 0.000 0.000 0.000; H -0.678 1.124 -0.691; H 1.373 0.406 0.389; C -0.975 -0.590 1.460; H -1.079 0.216 2.191; H -0.480 -1.430 1.950; H -1.976 -0.906 1.161; F 0.142 -1.195 -1.063"}}, {"species": "H2", "name": "hydrogen", "formula": "H2", "smiles": "[H][H]", "spin": "singlet"}], "run_times": ["search over shapes, conformers and spins, with the learned potential OrbMol-v2, 4 runs (2 to 8 atoms): 10 to 19 s each on 4 vCPUs (AMD EPYC).", "PBE0-D3(BJ) relaxations and vibrations, in the DFT code, 4 runs (2 to 8 atoms): 3 to 37 s each on 4 vCPUs (AMD EPYC).", "single points in four functionals, with PBE0's charges and bond orders, in the DFT code, 5 runs (2 to 10 atoms): 9 to 50 s each on 4 vCPUs (AMD EPYC).", "CCSD(T) in a triple-zeta basis, and MP2 in a quadruple-zeta one, in the DFT code, 3 runs (8 to 10 atoms): 5 to 15 s each on 8 vCPUs (AMD EPYC).", "CCSD(T) in a triple-zeta basis, and MP2 in a quadruple-zeta one, in the DFT code, 2 runs (2 atoms): 3 s each on 4 vCPUs (AMD EPYC).", "search for the saddle point, with the learned potential OrbMol-v2 (10 atoms): 61 s on 4 vCPUs (AMD EPYC).", "PBE0-D3(BJ) saddle search and vibrations, in the DFT code (10 atoms): 75 s on 4 vCPUs (AMD EPYC)."]}